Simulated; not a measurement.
{"formula": "YbRhB4", "space_group": "Pbam", "property": "electric field gradients and quadrupole couplings", "method": {"name": "r²SCAN", "program": "dft", "known_error": "In our tests on 74 crystals, 83 quadrupole couplings of various elements lay typically 10% from the measured ones, and within 25% four times in five, though small ones can be far off."}, "notes": ["The gradients are for atoms at rest. Vzz is the tensor's principal value of largest size. A coupling is the size of eQVzz/h, for the isotope's tabulated quadrupole moment Q (Stone, IAEA, INDC(NDS)-0833, 2021). A site's number counts its element's sites in the structure's order.", "Spin–orbit coupling is left out, which can move the gradients at and beside Yb. In our tests it moved some heavy elements' by next to nothing, and Bi's in Bi₂Se₃ by over half.", "The remaining notes are on the crystal's structure and ground state.", "r²SCAN binds trivalent Yb too weakly, by about 0.6 eV for each Yb atom beyond its usual error, and divalent YbCl₂ by 0.4, in our tests against measurement. It also puts Yb's filled 4f levels too high, which narrows the gap of a compound of divalent Yb or closes it."], "caution": "Some of these results are doubtful; see the notes after them.", "values": {"sites": {"Yb": {"Vzz_1e21_V_per_m2": null}, "Rh": {"Vzz_1e21_V_per_m2": 5.12, "asymmetry": 0.6}, "B1": {"Vzz_1e21_V_per_m2": -0.82, "asymmetry": 0.94, "Vzz_axis": "at 23° to its shortest bond (to B)", "isotope": "11B", "quadrupole_coupling_size_MHz": 0.809, "highest_NQR_line_MHz": 0.46}, "B2": {"Vzz_1e21_V_per_m2": 1.2, "asymmetry": 0.46, "Vzz_axis": "along c", "isotope": "11B", "quadrupole_coupling_size_MHz": 1.17, "highest_NQR_line_MHz": 0.608}, "B3": {"Vzz_1e21_V_per_m2": 0.87, "asymmetry": 0.91, "Vzz_axis": "along c", "isotope": "11B", "quadrupole_coupling_size_MHz": 0.852, "highest_NQR_line_MHz": 0.481}, "B4": {"Vzz_1e21_V_per_m2": -0.69, "asymmetry": 0.24, "Vzz_axis": "towards a neighbouring B", "isotope": "11B", "quadrupole_coupling_size_MHz": 0.672, "highest_NQR_line_MHz": 0.339}}}, "structure": {"cell": {"a": 5.944, "b": 11.509, "c": 3.488}, "sites": [["Yb", "4g", 0.13, 0.1494, 0], ["Rh", "4g", 0.1415, 0.4065, 0], ["B", "4h", 0.0254, 0.6922, 0.5], ["B", "4h", 0.1131, 0.5471, 0.5], ["B", "4h", 0.1352, 0.9698, 0.5], ["B", "4h", 0.2095, 0.8137, 0.5]], "relaxed_in": "r²SCAN", "starting_structure": "a calculated one from the Materials Project"}, "ground_state": {"method": "r²SCAN", "program": "dft", "energy_above_hull_meV_per_atom": 0, "magnetic_order": "none"}, "notes_on_the_results": {"notes": ["In 10²¹ V/m², Vzz comes out as −3.97 (asymmetry 0.87) at Yb. That isn't given as a value, since the f shell may be partly filled, and this calculation can't be relied on for which of its orbitals are filled.", "By Löwdin's projections, B1's p orbital along the axis of Vzz holds 0.88 electrons, and the two across it 0.81 each on average; B2's p orbital along the axis of Vzz holds 0.81 electrons, and the two across it 0.87 each on average; B3's p orbital along the axis of Vzz holds 0.81 electrons, and the two across it 0.85 each on average. These counts move charge from anions to cations, so they compare only between sites with like neighbours, and to about 0.03 electron. In our tests an imbalance of under 0.2 electron followed the gradient poorly.", "At Rh, a coarser mesh of k-points may change the gradient by up to a quarter, or by 0.04 × 10²¹ V/m² where it is small.", "Where the asymmetry is near 1, Vzz's sign and axis say little.", "The remaining notes are on the crystal's structure and ground state.", "Spin–orbit coupling takes the ground state's density of states at the Fermi level from 0.43 to 0.71 per eV per atom. So large a change may come from a sharp peak, and is then unreliable."]}, "run_times": {"this_property": ["r²SCAN single point with electric field gradients, 2 runs (24 atoms): 17 s (360 k-points) and 34 s (810 k-points) on 16 vCPUs (AMD EPYC).", "r²SCAN single point (24 atoms, 360 k-points): 36 s on 16 vCPUs (AMD EPYC).", "Together these used 23 vCPU-minutes."]}}